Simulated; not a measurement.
{"formula": "TiFeNiAl", "space_group": "F-43m", "property": "magnetic moments under pressure", "method": {"name": "r²SCAN, from cells of slightly less and more volume with the shape and atoms relaxed, at 0 K", "program": "dft", "known_error": "In our tests of r²SCAN on three strongly magnetic metals, the net moment's fall with pressure was within 12% of the measured one in two of them, but three times too small in YFe₂, and in 29 crystals whose d ln m/d ln V was 1 or more, another meta-GGA found no magnetic order in half, and typically differed by a factor of two in the rest."}, "notes": ["The remaining notes are on the crystal's structure and ground state.", "r²SCAN can give a metal moments that are too large, or that the real one lacks, and can choose the wrong order."], "values": {"log_moment_slope_with_log_volume": 2.51, "hydrostatic_bulk_modulus_GPa": 166}, "structure": {"cell": {"a": 5.848}, "sites": [["Ti", "4a", 0, 0, 0], ["Fe", "4c", 0.25, 0.25, 0.25], ["Ni", "4d", 0.75, 0.75, 0.75], ["Al", "4b", 0.5, 0.5, 0.5]], "relaxed_in": "r²SCAN", "starting_structure": "a calculated one from the Open Quantum Materials Database"}, "ground_state": {"method": "r²SCAN", "program": "dft", "energy_above_hull_meV_per_atom": 0, "magnetic_order": "antiferromagnetic"}, "notes_on_the_results": {"notes": ["With 2% less and more volume (steps of 0.02 in ln V), and the shape and atoms relaxed, in the same magnetic order, the pressure changes by +3.48 and −3.16 GPa, which is a bulk modulus of 166 GPa.", "The integral of the spin density's size, which is 0.52 μB per atom, changes by −4.89% when squeezed and by +5.13% when stretched, so d ln m/d ln V is 2.51."]}, "run_times": {"this_property": ["r²SCAN relaxation in a fixed cell, 5 runs (8 atoms, 864 k-points, spin-polarised, 1 step): 13 to 20 s each on 16 vCPUs (AMD EPYC), summing to 82 s."]}}